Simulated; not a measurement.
{"title": "On bare MgO(100), one Mg atom takes 2 Cl and then 2 THF", "sort": "ligand addition", "process": "A model of a step in thermal atomic layer etching. Materials and reagents are varied systematically, so this pair needn't be a known or workable etch.", "surface": "bare MgO(100). The reacting atom is one of the top Mg atoms, chosen for its low coordination. It starts with 5 O as neighbours.", "notation": "Each energy is that of its equation's right side less the left, so it's negative where energy is released. What isn't in square brackets is a gas. THF is tetrahydrofuran.", "series": [{"series": "On oxides, a metal atom takes 2 Cl and then 2 THF", "what_changes": "the surface", "here": "bare MgO(100)"}, {"series": "On the (100) face of a rock-salt oxide, a metal atom takes 2 Cl and then 2 THF", "what_changes": "the compound", "here": "MgO"}, {"series": "On bare MgO(100), one Mg atom takes 2 Cl and then 2 of a neutral base", "what_changes": "the ligand", "here": "THF"}, {"series": "On bare MgO(100), one Mg atom takes 2 Cl and then one THF after another", "what_changes": "their number", "here": 2}], "method": {"slab": "The slab was cut from the bulk crystal, with 3 planes, of which the lowest is held. Its back is bare and relaxed. For this record DFT relaxed all but the 32 held atoms of the slab's 96 (Mg₄₈O₄₈), in a periodic cell of 11.87 by 11.87 Å at 90° (1.41 nm²) that is 25 Å high.", "dft": "Plane-wave PAW DFT in our DFT code, with a cutoff of 570 eV (around which the plane waves fade out), the Γ point alone, Gaussian smearing of 0.02 eV and a dipole correction. Each gas is one molecule in a box, at the same cutoff. Structures were converged on r²SCAN+rVV10's own forces, to 0.03 eV/Å unless a doubt says otherwise, by our optimiser, in which a learned potential only chooses the next point. Each energy is then a single point with a search for lower electronic states, magnetic ones included. The values in HSE06-D3(BJ), rev-vdW-DF2, RPBE and ωB97M-V are such single points on r²SCAN+rVV10's structures, and not those methods' own minima or saddles. RPBE has no dispersion term, so can put a state that dispersion binds, as it does a large adsorbed molecule, far too high.", "search": "Each changed surface was searched with the potential PET-MAD-S 1.6, learned from r²SCAN without spin, with D3(BJ) added, in 528 to 864 relaxations from random starts, short hot dynamics, ligands placed anew, hops of anions and hops of protons. Only forms in which every ligand is whole and bonded to the reacting atom, and no other metal atom has moved by over 1.6 Å, were counted. Those counts include a deeper search, from new starts and with more moves of anions, for the surface with 2 Cl and 1 THF on its Mg atom and 2 H on its O atoms, the surface with 2 Cl and 2 THF on its Mg atom and 2 H on its O atoms and the surface without its Mg atom and with 2 H in its place. Some of its starts had the Cl and OH where other ligands' searches had put them. The vacancy was also searched without the limit on moves, which gained 0.1 eV at most. Molecules' shapes and spins were searched with the learned potential OrbMol-v2. DFT relaxed the lowest one or few of each, and its own lowest is given. A lower form may exist.", "crystal": "The bulk crystal is MgO in the space group Fm-3m, relaxed in r²SCAN+rVV10, with a 8×8×8 mesh of k-points."}, "known_errors": ["This sort of step hasn't been checked against measurements on surfaces.", "A search with twice the effort and another seed led DFT to a form of one of the changed surfaces over 0.1 eV lower in 11 of 46 repeated cases (by up to 1.33 eV). Those repeats were made without any deeper search. On halides, slabs with 1.5 to 2.1 times the atoms changed 12 cases' energies by 0.076 eV on average (2.1% of their mean size), and by at most 0.22. VASP, on the same structures and where it found the same total moments, changed 26 cases' energies by 0.035 eV on average (1.3% of their mean size), and by at most 0.18. A finer k-mesh changed 24 cases' energies by 0.007 eV on average (0.2% of their mean size), and by at most 0.08.", "With two or more ligands on the atom, one search alone can miss a far lower form. ", "Molecules and crystals passed our check of the changes between like cases, against measured or tabulated enthalpies, which include the vibrations that these energies lack. r²SCAN+rVV10's mean errors, with their shares of the enthalpies' mean size, were 0.17 eV (5%) for 19 sublimations of halides, 0.10 eV (9%) for 13 gaseous dimers and adducts, 0.31 eV (33%) for 9 gas reactions that each exchange two to four F for Cl (half of it from InF₃ alone) and 0.33 eV (35%) for 4 reactions that form gaseous acetylacetonates. In the first two groups its values mostly lie above the enthalpies. On r²SCAN+rVV10's structures the four shares were 4, 8, 50 and 52% in HSE06-D3(BJ); 11, 10, 39 and 46% in rev-vdW-DF2; 43, 42, 41 and 53% in RPBE; 4, 5, 35 and 24% in ωB97M-V.", "Energies are electronic ones, extrapolated to no smearing, with no zero-point, thermal or entropy terms and no spin–orbit coupling. They hold for this slab and coverage, and the slab's size wasn't varied for this case.", "These are differences between minima. No barrier was calculated, nor any decomposition of the ligands, and each gas is the one written molecule, though some would condense or form larger ones."], "values": [{"quantity": "energy to take up the last ligand", "definition": "[the surface with 2 Cl and 1 THF on its Mg atom and 2 H on its O atoms] + THF → [the surface with 2 Cl and 2 THF on its Mg atom and 2 H on its O atoms]", "eV": {"r²SCAN+rVV10": -0.41, "HSE06-D3(BJ)": -0.39, "rev-vdW-DF2": -0.31, "RPBE": 0.53, "ωB97M-V": -0.53}, "agreement": "The 4 methods with dispersion agree on the sign, and span 0.22 eV, or 54% of r²SCAN+rVV10's value. RPBE, without dispersion, has the opposite sign to r²SCAN+rVV10."}, {"quantity": "energy for the atom to leave with its ligands", "definition": "[the surface with 2 Cl and 2 THF on its Mg atom and 2 H on its O atoms] → [the surface without its Mg atom and with 2 H in its place] + MgCl₂(THF)₂", "eV": {"r²SCAN+rVV10": 2.53, "HSE06-D3(BJ)": 3.02, "rev-vdW-DF2": 2.09, "RPBE": 0.13, "ωB97M-V": 2.63}, "agreement": "The 4 methods with dispersion agree on the sign, and span 0.93 eV, or 37% of r²SCAN+rVV10's value. RPBE, without dispersion, has the same sign as r²SCAN+rVV10."}, {"quantity": "energy of the whole removal from this site", "definition": "[the starting surface] + 2 HCl + 2 THF → [the surface without its Mg atom and with 2 H in its place] + MgCl₂(THF)₂", "eV": {"r²SCAN+rVV10": -1.44, "HSE06-D3(BJ)": -1.13, "rev-vdW-DF2": -1.21, "RPBE": -0.77, "ωB97M-V": -1.39}, "agreement": "The 4 methods with dispersion agree on the sign, and span 0.31 eV, or 22% of r²SCAN+rVV10's value. RPBE, without dispersion, has the same sign as r²SCAN+rVV10."}, {"quantity": "energy of the whole removal from the bulk crystal", "definition": "[one Mg atom's share of the bulk crystal] + 2 HCl + 2 THF → MgCl₂(THF)₂ + H₂O", "eV": {"r²SCAN+rVV10": -0.99, "HSE06-D3(BJ)": -0.77, "rev-vdW-DF2": -0.95, "RPBE": -0.99, "ωB97M-V": -1.0}, "agreement": "The 4 methods with dispersion agree on the sign, and span 0.23 eV, or 23% of r²SCAN+rVV10's value. RPBE, without dispersion, has the same sign as r²SCAN+rVV10."}], "notes": ["In the search for the surface with 2 Cl and 1 THF on its Mg atom and 2 H on its O atoms, the learned potential met a form 0.18 eV below its own lowest, in which a ligand was no longer bonded to the reacting atom, and which DFT didn't calculate. That form was passed over, so the state may be metastable.", "In the search for the surface with 2 Cl and 2 THF on its Mg atom and 2 H on its O atoms, the learned potential met a form 0.66 eV below its own lowest, in which a ligand was no longer bonded to the reacting atom, and which DFT didn't calculate. That form was passed over, so the state may be metastable.", "With 2 Cl and 2 THF, the Mg atom has moved 2.9 Å from its site, and is already partly removed."], "states": {"about": "All of these are r²SCAN+rVV10's, unless a key names another method. An atom's number is its place in the cell, and a bonded neighbour is any atom within about 1.3 times the sum of the covalent radii. A slab's gap and edges are those of the whole thin slab at its k-points, surface states and underside included, so they aren't the material's own. Where a molecule has no bound empty level, its LUMO is a state of its box. The dipole is the whole cell's, and is positive where its positive end is on top. Numbers differ from state to state. Positions are those of the reacting atom, its ligands and their bonded neighbours, or of the atoms around a vacancy, with the vacuum along +z.", "each": [{"state": "the starting surface", "formula": "Mg₄₈O₄₈", "bonded_neighbours_Å": {"Mg74": "O58 2.08, O90 2.10, O89 2.10, O85 2.10, O86 2.10"}, "bonds_that_tie_it_to_the_surface_Å": {"Mg74": [2.08, 2.1, 2.1, 2.1, 2.1]}, "bader_charges_e": {"Mg74": 1.74}, "gap_eV": {"r²SCAN+rVV10": 4.09, "HSE06-D3(BJ)": 4.89}, "band_edges_from_the_vacuum_eV": {"r²SCAN+rVV10": {"highest_filled": -5.45, "lowest_empty": -1.36}, "HSE06-D3(BJ)": {"highest_filled": -6.1, "lowest_empty": -1.22}}, "dipole_e_Å": 0.0, "positions_Å": "O58 5.91 2.96 8.12; Mg74 5.91 2.96 10.20; O85 4.43 1.48 10.24; O86 4.43 4.44 10.24; O89 7.40 1.48 10.24; O90 7.40 4.44 10.24"}, {"state": "the surface with 2 Cl and 1 THF on its Mg atom and 2 H on its O atoms", "formula": "Mg₄₈C₄H₁₀O₄₉Cl₂", "other_starts_relaxed_by_dft_lie_higher_by_eV": [0.48], "bonded_neighbours_Å": {"Mg74": "O85 2.02, O86 2.03, O101 2.20, Cl97 2.50, Cl98 2.54", "H99": "O90 0.98", "H100": "O89 0.98"}, "bonds_that_tie_it_to_the_surface_Å": {"Mg74": [2.02, 2.03]}, "ligands'_bonds_to_metal_atoms_Å": ["Cl: Cl97–Mg74 2.50, Cl97–Mg75 2.80", "Cl: Cl98–Mg73 2.72, Cl98–Mg74 2.54", "THF: O101–Mg70 2.26, O101–Mg74 2.20"], "rise_from_its_starting_place_Å": 1.17, "bader_charges_e": {"Mg74": 1.75, "Cl97": -0.84, "Cl98": -0.84, "O101": -1.18, "sum over the ligands": -1.73}, "gap_eV": {"r²SCAN+rVV10": 4.14, "HSE06-D3(BJ)": 4.96}, "dipole_e_Å": -0.21}, {"state": "the surface with 2 Cl and 2 THF on its Mg atom and 2 H on its O atoms", "formula": "Mg₄₈C₈H₁₈O₅₀Cl₂", "other_starts_relaxed_by_dft_lie_higher_by_eV": [0.0, 0.0, 0.08, 0.19, 0.38, 0.38], "bonded_neighbours_Å": {"Mg74": "O86 1.96, O101 2.15, O114 2.46, Cl100 2.35, Cl99 2.35", "H97": "O85 0.97", "H98": "O90 0.97"}, "bonds_that_tie_it_to_the_surface_Å": {"Mg74": [1.96]}, "ligands'_bonds_to_metal_atoms_Å": ["Cl: Cl99–Mg74 2.35, Cl99–Mg75 2.61", "Cl: Cl100–Mg70 2.62, Cl100–Mg74 2.35", "THF: O101–Mg74 2.15", "THF: O114–Mg71 2.37, O114–Mg74 2.46"], "rise_from_its_starting_place_Å": 2.22, "bader_charges_e": {"Mg74": 1.74, "Cl99": -0.87, "Cl100": -0.87, "O101": -1.16, "O114": -1.16, "sum over the ligands": -1.88}, "gap_eV": {"r²SCAN+rVV10": 4.03, "HSE06-D3(BJ)": 4.86}, "band_edges_from_the_vacuum_eV": {"r²SCAN+rVV10": {"highest_filled": -5.07, "lowest_empty": -1.04}, "HSE06-D3(BJ)": {"highest_filled": -5.78, "lowest_empty": -0.92}}, "dipole_e_Å": 0.24, "positions_Å": "Mg70 2.83 2.99 10.31; Mg71 2.88 5.99 10.30; Mg74 4.55 4.33 12.43; Mg75 5.88 6.05 10.31; O85 4.42 1.43 10.24; O86 4.35 4.52 10.48; O90 7.45 4.45 10.24; H97 5.08 2.11 10.46; H98 6.78 3.81 10.51; Cl99 6.07 6.05 12.90; Cl100 2.84 2.79 12.92; O101 5.98 2.90 13.14; C102 5.70 1.50 13.44; C103 7.05 0.84 13.59; C104 7.85 1.95 14.27; C105 7.35 3.20 13.57; H106 5.11 1.46 14.36; H107 5.08 1.12 12.63; H108 7.00 -0.08 14.16; H109 7.47 0.64 12.60; H110 8.93 1.83 14.16; H111 7.62 1.98 15.34; H112 7.93 3.44 12.67; H113 7.32 4.08 14.20; O114 2.81 6.06 12.67; C115 3.17 7.33 13.28; C116 1.86 8.09 13.45; C117 0.77 6.99 13.46; C118 1.55 5.69 13.29; H119 3.90 7.79 12.63; H120 3.64 7.12 14.25; H121 1.87 8.68 14.37; H122 1.69 8.79 12.63; H123 0.21 6.98 14.39; H124 0.07 7.15 12.65; H125 1.09 4.95 12.64; H126 1.77 5.22 14.26"}, {"state": "THF", "formula": "C₄H₈O", "bader_charges_e": {"O1": -1.09}}, {"state": "the surface without its Mg atom and with 2 H in its place", "formula": "Mg₄₇H₂O₄₈", "other_starts_relaxed_by_dft_lie_higher_by_eV": [0.28], "bonded_neighbours_Å": {"H96": "O84 0.97", "H97": "O89 0.97", "O89": "H97 0.97, Mg78 2.12, Mg42 2.19, Mg74 2.20, Mg77 2.20", "O84": "H96 0.97, Mg69 2.12, Mg37 2.19, Mg70 2.20, Mg73 2.20", "O58": "Mg10 2.01, Mg42 2.04, Mg37 2.04, Mg38 2.06, Mg41 2.06", "O88": "Mg76 2.01, Mg73 2.05, Mg77 2.05, Mg41 2.10", "O85": "Mg71 2.01, Mg70 2.05, Mg74 2.05, Mg38 2.10"}, "gap_eV": {"r²SCAN+rVV10": 3.96, "HSE06-D3(BJ)": 4.78}, "dipole_e_Å": 0.04, "positions_Å": "O58 5.91 2.96 8.05; O84 4.41 1.46 10.28; O85 4.33 4.55 10.27; O88 7.50 1.37 10.27; O89 7.42 4.46 10.28; H96 5.07 2.12 10.54; H97 6.75 3.80 10.54"}, {"state": "MgCl₂(THF)₂", "formula": "MgC₈H₁₆O₂Cl₂", "other_starts_relaxed_by_dft_lie_higher_by_eV": [0.05], "bonded_neighbours_Å": {"Mg1": "O4 2.03, O17 2.04, Cl2 2.26, Cl3 2.26"}, "bader_charges_e": {"Mg1": 1.73, "Cl2": -0.86, "Cl3": -0.86, "O4": -1.17, "O17": -1.17}, "homo_lumo_gap_eV": {"r²SCAN+rVV10": 6.1, "HSE06-D3(BJ)": 6.44}, "positions_Å": "Mg1 9.55 8.31 10.72; Cl2 11.52 7.25 10.41; Cl3 7.62 7.72 11.73; O4 10.04 10.09 11.58; C5 11.40 10.59 11.48; C6 12.04 10.26 12.83; C7 10.84 10.07 13.79; C8 9.63 10.42 12.93; H9 11.87 10.09 10.63; H10 11.34 11.67 11.30; H11 12.62 9.34 12.75; H12 12.71 11.06 13.15; H13 10.78 9.04 14.12; H14 10.90 10.71 14.67; H15 8.73 9.84 13.14; H16 9.40 11.49 12.96; O17 9.00 8.91 8.85; C18 7.63 9.31 8.61; C19 6.97 8.10 7.94; C20 8.16 7.26 7.42; C21 9.38 8.14 7.68; H22 7.65 10.18 7.95; H23 7.19 9.57 9.57; H24 6.39 7.53 8.67; H25 6.30 8.41 7.14; H26 8.25 6.33 7.98; H27 8.07 7.01 6.36; H28 9.56 8.85 6.87; H29 10.29 7.61 7.93"}, {"state": "HCl", "formula": "HCl", "bonded_neighbours_Å": {"H1": "Cl2 1.28"}, "bader_charges_e": {"H1": 0.29, "Cl2": -0.29}}, {"state": "H₂O", "formula": "H₂O", "bonded_neighbours_Å": {"H1": "O2 0.96"}, "bader_charges_e": {"H1": 0.57, "O2": -1.14}}]}, "run_times": ["r²SCAN+rVV10 relaxation in our DFT code, with the learned potential PET-MAD choosing the steps, 14 runs (96 to 126 atoms): 30 to 169 s each on 16 vCPUs (AMD EPYC, AMD EPYC 9755, Intel Xeon, Intel Xeon 6975P-C).", "r²SCAN+rVV10 single point in our DFT code, with a search for lower electronic states, 14 runs (96 to 126 atoms): 42 to 137 s each on 16 vCPUs (AMD EPYC, AMD EPYC 9755, Intel Xeon, Intel Xeon 6975P-C).", "search for low forms with the learned potential PET-MAD and D3(BJ), 24 runs (97 to 126 atoms): 858 to 3,190 s each on 16 vCPUs (AMD EPYC, Intel Xeon).", "search for low forms with the learned potential PET-MAD and D3(BJ) (96 atoms): 1,757 s on 32 vCPUs (AMD EPYC).", "rev-vdW-DF2 single point in our DFT code, with a search for lower electronic states, 5 runs (96 to 126 atoms): 24 to 122 s each on 16 vCPUs (AMD EPYC, AMD EPYC 9755, Intel Xeon Platinum 8259CL).", "RPBE single point in our DFT code, with a search for lower electronic states, 5 runs (96 to 126 atoms): 19 to 63 s each on 16 vCPUs (AMD EPYC, Intel Xeon 6975P-C).", "HSE06-D3(BJ) single point in our DFT code, with a search for lower electronic states, 3 runs (96 to 126 atoms): 13 to 15 s each on one H100.", "ωB97M-V single point in our DFT code, with a search for lower electronic states, 3 runs (96 to 97 atoms): 21 to 29 s each on one H200.", "ωB97M-V single point in our DFT code, with a search for lower electronic states, 2 runs (113 to 126 atoms): 29 to 35 s each on one H100.", "search for a molecule's low forms with the learned potential OrbMol-v2, 4 runs (2 to 29 atoms): 8 to 225 s each on 8 vCPUs (AMD EPYC).", "r²SCAN+rVV10 relaxation of a molecule in our DFT code, with the learned potential OrbMol-v2 choosing the steps, 5 runs (2 to 29 atoms): 13 to 378 s each on 16 vCPUs (AMD EPYC, Intel Xeon).", "r²SCAN+rVV10 single point of a molecule in our DFT code, with a search for lower electronic states, 3 runs (2 to 13 atoms): 32 to 41 s each on 8 vCPUs (AMD EPYC).", "rev-vdW-DF2 single point of a molecule in our DFT code, with a search for lower electronic states, 3 runs (2 to 13 atoms): 18 to 26 s each on 8 vCPUs (AMD EPYC).", "RPBE single point of a molecule in our DFT code, with a search for lower electronic states, 3 runs (2 to 13 atoms): 9 to 13 s each on 8 vCPUs (AMD EPYC).", "HSE06-D3(BJ) single point of a molecule in our DFT code, with a search for lower electronic states, 3 runs (2 to 13 atoms): 17 to 38 s each on 8 vCPUs (AMD EPYC).", "a run of our DFT code that needed more memory (13 atoms): 41 s on 8 vCPUs (AMD EPYC).", "ωB97M-V single point of a molecule in our DFT code, with a search for lower electronic states (13 atoms): 18 s on one H200.", "HSE06-D3(BJ) single point in our DFT code, with a search for lower electronic states, 2 runs (97 atoms): 15 to 19 s each on one H200.", "r²SCAN+rVV10 single point of a molecule in our DFT code, with a search for lower electronic states, 2 runs (29 atoms): 106 to 168 s each on 16 vCPUs (Intel Xeon).", "rev-vdW-DF2 single point of a molecule in our DFT code, with a search for lower electronic states (29 atoms): 81 s on 16 vCPUs (Intel Xeon).", "RPBE single point of a molecule in our DFT code, with a search for lower electronic states (29 atoms): 60 s on 16 vCPUs (AMD EPYC 9755).", "HSE06-D3(BJ) single point of a molecule in our DFT code, with a search for lower electronic states (29 atoms): 75 s on 16 vCPUs (AMD EPYC).", "ωB97M-V single point of a molecule in our DFT code, with a search for lower electronic states (29 atoms): 153 s on 16 vCPUs (AMD EPYC).", "ωB97M-V single point of a molecule in our DFT code, with a search for lower electronic states, 2 runs (2 to 3 atoms): 60 to 66 s each on 8 vCPUs (AMD EPYC).", "r²SCAN+rVV10 single point of the bulk crystal in our DFT code, with a search for lower electronic states (2 atoms): 5 s on 16 vCPUs (AMD EPYC).", "rev-vdW-DF2 single point of the bulk crystal in our DFT code, with a search for lower electronic states (2 atoms): 4 s on 16 vCPUs (AMD EPYC).", "RPBE single point of the bulk crystal in our DFT code, with a search for lower electronic states (2 atoms): 4 s on 16 vCPUs (AMD EPYC).", "HSE06-D3(BJ) single point of the bulk crystal in our DFT code, with a search for lower electronic states (2 atoms): 14 s on one H200.", "ωB97M-V single point of the bulk crystal in our DFT code, with a search for lower electronic states (2 atoms): 16 s on one H100."]}